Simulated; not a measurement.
{"formula": "Cd4TeSe2S", "space_group": "I-42m", "property": "second-order optical susceptibility", "method": {"name": "r²SCAN perturbation theory to third order, for the electrons at low frequency with the ions held, on the structure from r²SCAN+rVV10", "program": "The DFT code, with our own scripts for the figures over directions", "known_error": "In our tests on CdTe, ZnGeP₂, GaAs and ZnO, whose gaps in r²SCAN are under 1.5 eV, the largest entries were 1.2, 1.2, 1.35 and 3.2 times those measured with infrared light (ZnO's by Zu et al., arXiv:2304.14532), and a smaller entry was far rougher."}, "notes": ["The response has local fields but no excitons, and keeps r²SCAN's own gap, which is about 1.1 eV on its k-mesh, though a mesh can miss the band edges.", "d is half of χ⁽²⁾, in Voigt's notation with x, y and z along a, b and c. Symmetry, and Kleinman's at low frequency, gives the entries that aren't listed, and all change sign in the inverted crystal.", "A powder's d is Kurtz and Perry's root mean square over orientations, which ignores phase matching. The largest d is a size, without its sign.", "Miller's ratio is the powder's d over the cube of the mean linear susceptibility.", "A direction in square brackets is a lattice vector's.", "The values leave out spin–orbit coupling.", "The remaining notes are on the crystal's structure and ground state.", "Without spin–orbit coupling, a narrow gap in r²SCAN+rVV10 of a compound of Sb, Te, Hg or Tl can be too wide as well as too narrow.", "With spin–orbit coupling a gap in r²SCAN+rVV10 is usually too narrow, so it needn't be nearer the real one than the gap without."], "structure": {"cell": {"a": 6.148, "c": 12.239}, "sites": [["Cd", "8i", 0.2318, 0.2318, 0.6266], ["Te", "2a", 0, 0, 0], ["Se", "4d", 0, 0.5, 0.25], ["S", "2b", 0, 0, 0.5]], "relaxed_in": "r²SCAN+rVV10", "starting_structure": "a calculated one from the Alexandria database"}, "values": {"powder_d_pm_per_V": 28.9, "largest_d_with_pump_and_harmonic_polarised_alike_pm_per_V": 39.5, "light_polarised_for_that_d": "along [221]", "d_pm_per_V": {"d14": -34.2}, "refractive_indices_for_light_polarised": {"across c": 2.56, "along c": 2.572}, "miller_ratio_pm_per_V": 0.167}, "ground_state": {"method": "r²SCAN+rVV10", "program": "dft", "energy_above_hull_meV_per_atom": 11, "magnetic_order": "none"}, "run_times": {"this_property": ["r²SCAN DFPT Raman tensors and χ⁽²⁾ with their ground state (8 atoms, 4×4×4 k-mesh, 9×9×9 k-mesh for the density and further k-points of its own for the field's response): 7.8 min on 16 vCPUs (AMD EPYC)."]}}